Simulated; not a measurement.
{"series": "Permittivity and gap: perovskite ATiO₃ with 1 Pb for A in 8 formula units, stress-free", "what_changes": "A", "about": "These values are gathered from the members' own records, and the series may have further members that aren't given here. A pair of members is compared in the methods that have both. The methods disagree on it if two put it in opposite orders, each by more than any stated margin, and it's otherwise too close to tell if one is within that margin. Signs are counted likewise. A percentage is null where the mean size is within the margin. Agreement between methods doesn't show that they're right.", "quantities": [{"quantity": "1000 over the mean static permittivity", "methods_and_checks": [{"for": ["Ba"], "about": "DFT in VASP at 0 K, in small ordered cells, from structures that the learned potential PET-MAD proposed. Each functional has its own relaxations. A ferroelectric cell's permittivity is that of one frozen domain. So a dopant or strain that makes it more polar can lower it here, and yet raise it at room temperature, by bringing the Curie point nearer. No such permittivity has a check against measurements. Of the checks against measurements that bear on such cells, r²SCAN+rVV10 passed 2 and missed 3, as the members' records say. It missed the check of changes with doping and alloying. A doped cell is one arrangement in one shape of cell, either of which can decide the sign of a change."}, {"for": ["Ca"], "about": "DFT in VASP at 0 K, in small ordered cells, from structures that the learned potential PET-MAD proposed. Each functional has its own relaxations. A ferroelectric cell's permittivity is that of one frozen domain. So a dopant or strain that makes it more polar can lower it here, and yet raise it at room temperature, by bringing the Curie point nearer. No such permittivity has a check against measurements. Of the checks against measurements that bear on such cells, r²SCAN+rVV10 passed 2 and missed 3, as the members' records say. It missed the check of changes with doping and alloying. A doped cell is one arrangement in one shape of cell, either of which can decide the sign of a change. Undoped CaTiO₃'s permittivity in r²SCAN+rVV10 is about 290 to 590 along its axes, against a measured 170 at room temperature (quoted by Železný and others)."}, {"for": ["Sr"], "about": "DFT in VASP at 0 K, in small ordered cells, from structures that the learned potential PET-MAD proposed. Each functional has its own relaxations. A ferroelectric cell's permittivity is that of one frozen domain. So a dopant or strain that makes it more polar can lower it here, and yet raise it at room temperature, by bringing the Curie point nearer. No such permittivity has a check against measurements. Of the checks against measurements that bear on such cells, r²SCAN+rVV10 passed 2 and missed 3, as the members' records say. It missed the check of changes with doping and alloying. A doped cell is one arrangement in one shape of cell, either of which can decide the sign of a change. Undoped SrTiO₃ is slightly ferroelectric here in r²SCAN+rVV10 and PBEsol, but not in the LDA, so a change that undoes this can raise its permittivity. The real crystal isn't polar even when cold, because of its ions' quantum motion, which is left out here."}], "members": [{"member": "Ba", "note": "By formal charges, its ions' shifts give a polarisation in µC/cm² of 25.3 in r²SCAN+rVV10, 24.7 in PBEsol and 19.6 in the LDA. Its own record lists a doubt.", "r²SCAN+rVV10": 15.5, "PBEsol": 13.7, "LDA": 9.0}, {"member": "Ca", "note": "By formal charges, its ions' shifts give a polarisation in µC/cm² of 10.6 in r²SCAN+rVV10, 11.9 in PBEsol and 6.4 in the LDA. Its own record lists a doubt.", "r²SCAN+rVV10": 3.8, "PBEsol": 3.5, "LDA": 4.4}, {"member": "Sr", "note": "By formal charges, its ions' shifts give a polarisation in µC/cm² of 14.7 in r²SCAN+rVV10, 17.8 in PBEsol and 11.1 in the LDA. Its own record lists a doubt.", "r²SCAN+rVV10": 4.1, "PBEsol": 5.6, "LDA": 3.2}], "agreement": {"margin": 0.3, "all methods": {"on_each_member's_sign": {"agree": 3, "disagree": 0}, "on_each_pair's_order": {"agree": 2, "disagree": 1}}, "PBEsol against r²SCAN+rVV10": {"on_each_member's_sign": {"agree": 3, "disagree": 0}, "on_each_pair's_order": {"agree": 2, "disagree": 0, "too_close_to_tell": 1}, "mean_difference": -0.2, "mean_absolute_difference_as_percent_of_the_mean_size": 15.4, "mean_absolute_difference_in_changes_between_members_as_percent_of_their_mean_size": 28.2}, "LDA against r²SCAN+rVV10": {"on_each_member's_sign": {"agree": 3, "disagree": 0}, "on_each_pair's_order": {"agree": 2, "disagree": 0, "too_close_to_tell": 1}, "mean_difference": -2.27, "mean_absolute_difference_as_percent_of_the_mean_size": 34.2, "mean_absolute_difference_in_changes_between_members_as_percent_of_their_mean_size": 60.7}}}, {"quantity": "the permittivity between fields of ±1 MV/cm along the most polarisable axis", "methods_and_checks": ["DFT in VASP at 0 K, in small ordered cells, from structures that the learned potential PET-MAD proposed. Each functional has its own relaxations. Of the checks against measurements that bear on such cells, r²SCAN+rVV10 passed none and missed 1, as the members' records say. A doped cell is one arrangement in one shape of cell, either of which can decide the sign of a change."], "members": [{"member": "Ba", "note": "The field switches it in PBEsol and the LDA. Its own record lists a doubt.", "r²SCAN+rVV10": 76.6, "PBEsol": 319.0, "LDA": 294.0}, {"member": "Ca", "note": "Its own record lists a doubt.", "r²SCAN+rVV10": 192.0, "PBEsol": 205.0, "LDA": 156.0}, {"member": "Sr", "note": "The field switches it in every functional. Its own record lists a doubt.", "r²SCAN+rVV10": 284.0, "PBEsol": 294.0, "LDA": 255.0}], "agreement": {"margin": 7.6, "all methods": {"on_each_member's_sign": {"agree": 3, "disagree": 0}, "on_each_pair's_order": {"agree": 1, "disagree": 2}}, "PBEsol against r²SCAN+rVV10": {"on_each_member's_sign": {"agree": 3, "disagree": 0}, "on_each_pair's_order": {"agree": 1, "disagree": 2}, "mean_difference": 88.5, "mean_absolute_difference_as_percent_of_the_mean_size": 48.0, "mean_absolute_difference_in_changes_between_members_as_percent_of_their_mean_size": 112.1}, "LDA against r²SCAN+rVV10": {"on_each_member's_sign": {"agree": 3, "disagree": 0}, "on_each_pair's_order": {"agree": 1, "disagree": 2}, "mean_difference": 50.8, "mean_absolute_difference_as_percent_of_the_mean_size": 51.1, "mean_absolute_difference_in_changes_between_members_as_percent_of_their_mean_size": 122.2}}}, {"quantity": "the gap, in eV", "methods_and_checks": ["DFT in VASP at 0 K, in small ordered cells, from structures that the learned potential PET-MAD proposed. Each functional has its own relaxations, but for the hybrids and any G₀W₀, which are on the r²SCAN+rVV10 structures. Of the checks against measurements that bear on such cells, HSE06 passed 1 and missed none, as the members' records say. A doped cell is one arrangement in one shape of cell, either of which can decide the sign of a change."], "members": [{"member": "Ba", "note": "Its own record lists a doubt.", "r²SCAN+rVV10": 2.76, "PBEsol": 2.34, "LDA": 2.16, "HSE06": 3.88, "dielectric-dependent hybrid": 3.84}, {"member": "Ca", "note": "Its own record lists a doubt.", "r²SCAN+rVV10": 2.17, "PBEsol": 1.84, "LDA": 1.7, "HSE06": 3.08, "dielectric-dependent hybrid": 3.07}, {"member": "Sr", "note": "Its own record lists a doubt.", "r²SCAN+rVV10": 2.48, "PBEsol": 2.16, "LDA": 2.06, "HSE06": 3.59, "dielectric-dependent hybrid": 3.5}], "agreement": {"margin": 0.02, "all methods": {"on_each_member's_sign": {"agree": 3, "disagree": 0}, "on_each_pair's_order": {"agree": 3, "disagree": 0}}, "PBEsol against r²SCAN+rVV10": {"on_each_member's_sign": {"agree": 3, "disagree": 0}, "on_each_pair's_order": {"agree": 3, "disagree": 0}, "mean_difference": -0.357, "mean_absolute_difference_as_percent_of_the_mean_size": 14.4, "mean_absolute_difference_in_changes_between_members_as_percent_of_their_mean_size": 16.9}, "LDA against r²SCAN+rVV10": {"on_each_member's_sign": {"agree": 3, "disagree": 0}, "on_each_pair's_order": {"agree": 3, "disagree": 0}, "mean_difference": -0.497, "mean_absolute_difference_as_percent_of_the_mean_size": 20.1, "mean_absolute_difference_in_changes_between_members_as_percent_of_their_mean_size": 30.5}, "HSE06 against r²SCAN+rVV10": {"on_each_member's_sign": {"agree": 3, "disagree": 0}, "on_each_pair's_order": {"agree": 3, "disagree": 0}, "mean_difference": 1.05, "mean_absolute_difference_as_percent_of_the_mean_size": 42.4, "mean_absolute_difference_in_changes_between_members_as_percent_of_their_mean_size": 35.6}, "dielectric-dependent hybrid against r²SCAN+rVV10": {"on_each_member's_sign": {"agree": 3, "disagree": 0}, "on_each_pair's_order": {"agree": 3, "disagree": 0}, "mean_difference": 1.0, "mean_absolute_difference_as_percent_of_the_mean_size": 40.5, "mean_absolute_difference_in_changes_between_members_as_percent_of_their_mean_size": 30.5}}}]}